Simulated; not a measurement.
{"formula": "EuHfF7", "space_group": "P2_1", "property": "Mössbauer parameters", "of": {"nucleus": "151Eu"}, "method": {"name": "r²SCAN", "program": "dft", "known_error": "In our tests its isomer shifts missed 26 measured ones by 1.3 mm/s on average, of a range of 14."}, "notes": ["The parameters are for atoms at rest. Velocities are for the γ ray of 21.54 keV. The coupling is eQVzz, for the ground level's tabulated quadrupole moment Q of +903 mb (Stone, IAEA, INDC(NDS)-0833, 2021).", "The isomer shift is against EuF₃, from the density at the nucleus by a straight line that is fitted to the measured shifts of 26 sites. It spreads the shifts of Eu(II) about half as widely again as they are measured. For Eu(III) it has held only in oxides and a fluoride. Beside Cl and Br, r²SCAN left that ion partly divalent, and its shift 4 mm/s too low. We haven't compared this nucleus's calculated couplings with measured ones.", "Spin–orbit coupling is left out, which can move the gradients at and beside Eu and Hf. In our tests it moved some heavy elements' by next to nothing, and Bi's in Bi₂Se₃ by over half.", "The gradients are those of the magnetic state, whose order, uneven filling of the orbitals or slight distortion can give a site a gradient or an asymmetry that the structure's symmetry forbids.", "The line was fitted to shifts from −13.6 to +0.8 mm/s, so one outside that range may be further off.", "The remaining notes are on the crystal's structure and ground state.", "r²SCAN puts Eu's filled 4f levels too high, which narrows the gap of a compound of divalent Eu or closes it, and its volume can be 5% too small. It also binds trivalent Eu too weakly, by about 0.6 eV for each Eu atom beyond its usual error, in our test against measurement.", "Beside the open 4f shell of trivalent Ce, Eu or Yb, the gap in r²SCAN usually opens at the 4f levels, and was 4 to 8 times too narrow in our tests on five oxides.", "With spin–orbit coupling a gap in r²SCAN is usually too narrow, so it needn't be nearer the real one than the gap without.", "r²SCAN can choose the wrong magnetic order, or give one to a crystal that really has none."], "caution": "The crystal's structure or ground state is in some doubt; see the notes after the results.", "structure": {"cell": {"a": 6.154, "b": 5.775, "c": 8.298, "beta": 102.7}, "sites": [["Eu", "2a", 0.154, 0, 0.1878], ["Hf", "2a", 0.3142, 0.9901, 0.7254], ["F", "2a", 0.0494, 0.3125, 0.0269], ["F", "2a", 0.0703, 0.2234, 0.7132], ["F", "2a", 0.1025, 0.7216, 0.7068], ["F", "2a", 0.2649, 0.0002, 0.4795], ["F", "2a", 0.3596, 0.9855, 0.9713], ["F", "2a", 0.4483, 0.2512, 0.2661], ["F", "2a", 0.4409, 0.7258, 0.2565]], "relaxed_in": "r²SCAN", "starting_structure": "a calculated one from the Materials Project"}, "values": {"sites": {"Eu": {"isomer_shift_mm_per_s": 1.9, "quadrupole_coupling_mm_per_s": null}}}, "ground_state": {"method": "r²SCAN", "program": "dft", "energy_above_hull_meV_per_atom": 18, "magnetic_order": "ferromagnetic", "kind_of_order_is_decided_in_this_method": false}, "notes_on_the_results": {"notes": ["At Eu the calculation gives a quadrupole coupling eQVzz of +7.73 mm/s, from Vzz = +6.15 towards a neighbouring F and η = 0.51, with Vzz in 10²¹ V/m².", "No quadrupole coupling is given as a value, since the f shell isn't half full, and this calculation can't be relied on for which of its orbitals are filled.", "No hyperfine field is given, since in our tests at Eu and Gd its contact part was 3 to 8 times the whole measured field.", "The remaining notes are on the crystal's structure and ground state.", "Its Eu has a moment of about 6 μB, which marks it as trivalent, or nearly so. The real trivalent ion has no moment in its ground state, since its orbital moment, which is left out here, cancels its spin. r²SCAN also puts its one empty majority-spin 4f level at or just above the Fermi level, which closes any real gap or makes it far too narrow.", "The magnetic order is undecided, since the lowest states are too close to rank with confidence."]}, "run_times": {"this_property": ["r²SCAN single point with electric field gradients (18 atoms, 144 k-points, spin-polarised): 2.0 min on 16 vCPUs (AMD EPYC)."]}}